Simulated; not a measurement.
{"material": "Fd-3m NdMg₂(110) on I4/m Nb₅Se₄(100)", "family": "joints between two conductors", "design": {"substrate": "Nb5Se4", "film": "NdMg2", "fit": 1}, "method": "One abrupt interface between two stoichiometric slabs in vacuum, at 0 K, with the film strained to the substrate. Indices are on the axes of each space group's standard setting. Each crystal was relaxed beforehand in r²SCAN+rVV10 in VASP. The learned potential PET-MAD ranked its faces and endings, and with D3 chose the arrangement, and but for magnetic metals and some other magnets set the film's thinning and inner displacements and each slab's far face, which DFT holds as they are. r²SCAN+rVV10 in our DFT code (PAW, 480 eV, dipole correction) relaxed up to 6 Å on each side of the interface, and the same atoms of each slab alone, for up to three pairs of endings. The values are those of the pair with the highest work of separation less the cost of its two cuts, which is the potential's less what the bare slabs gain in DFT.", "check_against_measurements": {"summary": "The works were compared with published values for 30 pairs. The 6 pairs of solid elements, whose values rest on estimated surface energies, were 0.27 J/m² off (root mean square), but the 24 of a metal on a carbide, nitride or boride, mostly measured as liquid drops and then raised by 28% (the median by which the solid metals' calculated surface energies exceed their liquids' measured surface tensions), were 1.3 J/m² too high on average, and their differences hardly beat predicting none (1.15 against 1.26 J/m²). The work functions of 41 faces, nearly all of elements, were 0.31 eV off, and 0.11 eV too low on average. Works between other compounds, and the distance, are unchecked. About a fifth of the library was added after this comparison: most of its magnets, ordered alloys and semimetals, every crystal of over 24 atoms, and those with Pr, Nd or a noble gas.", "properties": {"work of separation": {"bar": "missed, with an error in a change of 1.18 J/m², against a bar of 0.45 and 1.44 for predicting no change", "least_change_taken_as_resolved": "1.45 J/m²"}, "contact potential": {"bar": "missed, with an error in a change of 0.41 eV, against a bar of 0.30 and 0.82 for predicting no change", "least_change_taken_as_resolved": "0.45 eV"}}}, "warnings": ["The 4f electrons of Nd are held in the core, as for a trivalent atom, by pslibrary's PAW files with an added f projector that was set by agreement with VASP.", "Nothing tests how far the two crystals would react in time, or whether this interface could be grown. Other faces, endings or oxygen contents can give very different values."], "caution": "Some of these results are doubtful; see the notes after them.", "substrate": {"formula": "Nb5Se4", "space_group": "I4/m", "lattice_lengths_A": [9.904, 9.904, 3.444], "face": "(100)", "cells_in_the_ending": 1, "outer_planes_before_relaxing": "Se, Nb at 0.9 Å, Nb at 1.5 Å, Se at 2.2 Å", "on_the_relaxed_bare_face": "each element's outermost atom lies at a depth of 0.0 Å for Se and 1.4 Å for Nb", "bare_work_function_eV": 4.06}, "film": {"formula": "NdMg2", "space_group": "Fd-3m", "lattice_lengths_A": [8.653, 8.653, 8.653], "face": "(110)", "cells_in_the_ending": 1, "outer_planes_before_relaxing": "Mg, Nd₂Mg₂ at 1.5 Å (the cut goes through a plane of Mg₂, and leaves it partly filled, with Mg)", "on_the_relaxed_bare_face": "each element's outermost atom lies at a depth of 0.0 Å for Mg and 1.5 Å for Nd", "note": "The lattice lengths are the unstrained crystal's, and the bare levels the strained film's.", "bare_work_function_eV": 3.62}, "fit": "2 cells of NdMg₂(110) on 3 of Nb₅Se₄(100), with [1-12] along [001], in 102.3 Å² and 129 atoms; the film is strained by −0.9% and −2.5% in the plane and +1.4% along its normal", "values": {"work_of_separation_J_per_m2": 1.38, "shortest_distance_across_A": 2.61, "contact_potential_eV": -0.44}, "standard_errors": {}, "definitions": {"work_of_separation_J_per_m2": "The energy to part the interface into two relaxed slabs, with the film still strained.", "shortest_distance_across_A": "The shortest distance between an atom of the substrate and one of the film.", "contact_potential_eV": "The film's work function less the substrate's, on the bare faces that join."}, "search": ["the learned potential PET-MAD, with D3's dispersion, relaxed 32 placings of 3 pairs of endings, and has a work of separation of 1.19 J/m² for this one", "Nb₅Se₄ ends, before relaxing and in one cell of its face, in Se, Nb at 0.9 Å, Nb at 1.5 Å, Se at 2.2 Å", "NdMg₂ ends, before relaxing and in one cell of its face, in Mg, Nd₂Mg₂ at 1.5 Å (the cut goes through a plane of Mg₂, and leaves it partly filled, with Mg)", "the potential has no spin, and was given La in place of Nd"], "other_endings": ["in the same DFT with NdMg₂ ending in Nd₂Mg₂, Mg₂ at 1.5 Å, which ranks 0.13 J/m² behind: contact potential −0.75 eV and work of separation 1.25 J/m², with a bare work function of 3.31 eV for NdMg₂ and Mg–Se nearest across (its joined cell's furthest atom, of Se, moved 2.63 Å; less sure, for a rearranged joined cell and the start of a reaction or of mixing)", "in the same DFT with NdMg₂ ending in Mg₂, Nd₂Mg₂ at 1.5 Å, which ranks 0.20 J/m² behind: contact potential −0.40 eV and work of separation 1.17 J/m², with a bare work function of 3.66 eV for NdMg₂ and Mg–Se nearest across (its joined cell's furthest atom, of Mg, moved 3.37 Å; less sure, for a rearranged joined cell)"], "bonding": "shortest distance across 2.61 Å (Mg–Se, the film's atom first); contacts within 1.17 times their covalent radii and 0.7 Å of both atoms' shortest: Mg–Se 4.9 per nm² at 2.61–2.84 Å, Nd–Se 4.9 per nm² at 2.77–3.27 Å, Mg–Nb 4.9 per nm² at 3.03–3.34 Å, Nd–Nb 5.9 per nm² at 3.31–3.64 Å", "structure": {"cell_A": [[-10.333, 0.0, 0.0], [-3.444, -9.904, 0.0], [0.0, 0.0, 43.2]], "symbols": "Se Nb Nb Se Nb Se Nb Nb Se Se Nb Nb Se Nb Se Nb Nb Se Se Nb Nb Se Nb Se Nb Nb Se Se Nb Nb Se Nb Se Nb Nb Se Se Nb Nb Se Nb Se Nb Nb Se Se Nb Nb Se Nb Se Nb Nb Se Se Nb Nb Se Nb Se Nb Nb Se Se Nb Nb Se Nb Se Nb Nb Se Se Nb Nb Se Nb Se Nb Nb Se Mg Nd Nd Mg Mg Mg Mg Nd Nd Mg Mg Mg Mg Nd Nd Mg Mg Mg Mg Nd Nd Mg Mg Mg Mg Nd Nd Mg Mg Mg Mg Nd Nd Mg Mg Mg Mg Nd Nd Mg Mg Mg Mg Nd Nd Mg Mg Mg", "substrate_atoms": 81, "positions_from_the_learned_potential_A": [[-6.88, -9.21, 7.41], [-8.61, -0.87, 8.8], [-8.61, -8.3, 9.29], [-10.33, -2.6, 10.04], [-6.88, -0.01, 10.83], [-6.89, -7.18, 11.09], [-8.61, -1.93, 12.0], [-8.61, -8.57, 12.6], [-8.61, -4.4, 12.81], [-10.33, -0.52, 13.54], [-10.33, -6.22, 13.64], [-10.33, -3.02, 14.35], [-8.61, -7.74, 15.02], [-8.61, -4.95, 15.6], [-8.61, -2.16, 16.18], [-10.33, -6.89, 16.85], [-10.33, -3.68, 17.56], [-6.88, -9.37, 17.73], [-8.61, -5.5, 18.35], [-8.62, -1.25, 18.62], [-8.56, -7.92, 19.26], [-10.31, -2.8, 20.05], [-10.3, -9.88, 20.48], [-6.92, -6.76, 21.07], [-8.61, -1.8, 21.84], [-8.46, -8.56, 22.26], [-10.42, -0.28, 23.16], [-3.44, -9.21, 7.41], [-5.16, -0.87, 8.8], [-5.16, -8.3, 9.29], [-6.89, -2.6, 10.04], [-3.44, -0.01, 10.83], [-3.44, -7.18, 11.09], [-5.16, -1.93, 12.0], [-5.16, -8.57, 12.6], [-5.17, -4.4, 12.81], [-6.89, -0.52, 13.54], [-6.89, -6.22, 13.64], [-6.89, -3.02, 14.35], [-5.17, -7.74, 15.02], [-5.17, -4.95, 15.6], [-5.17, -2.16, 16.18], [-6.89, -6.89, 16.85], [-6.89, -3.68, 17.56], [-3.46, -9.34, 17.76], [-5.17, -5.5, 18.37], [-5.17, -1.3, 18.61], [-5.23, -7.92, 19.31], [-6.92, -2.8, 20.03], [-3.47, -0.08, 20.46], [-3.47, -6.98, 21.26], [-5.19, -1.91, 21.78], [-5.45, -8.58, 22.24], [-6.78, -0.42, 23.25], [-10.33, -9.21, 7.41], [-1.72, -0.87, 8.8], [-12.05, -8.3, 9.29], [-3.44, -2.6, 10.04], [-10.33, -0.01, 10.83], [-10.33, -7.18, 11.09], [-1.72, -1.93, 12.0], [-12.05, -8.57, 12.6], [-1.72, -4.4, 12.81], [-3.44, -0.52, 13.54], [-3.44, -6.22, 13.64], [-3.44, -3.02, 14.35], [-12.06, -7.74, 15.02], [-12.06, -4.95, 15.6], [-1.72, -2.16, 16.18], [-3.44, -6.89, 16.85], [-3.44, -3.69, 17.55], [-10.33, -9.34, 17.76], [-12.06, -5.5, 18.38], [-1.71, -1.28, 18.61], [-12.06, -7.94, 19.27], [-3.44, -2.87, 20.06], [-3.46, -9.87, 20.49], [-10.3, -6.97, 21.1], [-1.7, -1.82, 21.77], [-11.95, -8.66, 22.24], [-3.51, -0.58, 23.31], [-4.26, -0.12, 35.79], [-5.27, -8.23, 34.22], [-8.62, -7.0, 34.31], [-12.09, -7.6, 34.3], [-6.95, -0.18, 34.31], [-9.58, -0.21, 32.82], [-4.36, -0.18, 32.75], [-10.46, -8.25, 31.21], [-6.97, -2.08, 31.25], [-10.44, -2.67, 31.2], [-1.81, -0.21, 31.2], [-4.41, -0.21, 29.63], [-9.57, -0.21, 29.64], [-8.83, -3.21, 27.71], [-1.78, -2.1, 28.12], [-12.03, -7.52, 28.16], [-7.03, -0.26, 27.96], [-13.35, -9.67, 27.03], [-4.42, -0.29, 26.51], [-10.33, -8.0, 25.17], [-6.44, -2.72, 24.96], [-10.48, -3.03, 24.27], [-1.71, -0.36, 25.27], [-8.71, -0.76, 24.97], [-11.15, -5.07, 35.79], [-8.71, -3.28, 34.22], [-1.74, -2.04, 34.31], [-5.21, -2.65, 34.3], [-3.51, -5.13, 34.31], [-6.13, -5.16, 32.82], [-11.25, -5.13, 32.75], [-3.57, -3.3, 31.21], [-3.53, -7.03, 31.25], [-6.99, -7.63, 31.2], [-8.7, -5.16, 31.2], [-11.3, -5.16, 29.63], [-6.13, -5.16, 29.64], [-5.54, -8.22, 28.14], [-8.56, -7.04, 27.89], [-5.24, -2.75, 28.09], [-3.53, -5.2, 28.01], [-5.97, -5.42, 26.41], [-11.31, -5.07, 26.38], [-3.5, -3.26, 24.68], [-3.44, -7.28, 24.56], [-6.88, -7.74, 24.8], [-8.51, -5.26, 24.54], [-5.82, -4.99, 22.69]], "relaxed_positions_A": [[-6.88, -9.21, 7.41], [-8.61, -0.87, 8.8], [-8.61, -8.3, 9.29], [-10.33, -2.6, 10.04], [-6.88, -0.01, 10.83], [-6.89, -7.18, 11.09], [-8.61, -1.93, 12.0], [-8.61, -8.57, 12.6], [-8.61, -4.4, 12.81], [-10.33, -0.52, 13.54], [-10.33, -6.22, 13.64], [-10.33, -3.02, 14.35], [-8.61, -7.74, 15.02], [-8.61, -4.95, 15.6], [-8.61, -2.16, 16.18], [-10.33, -6.89, 16.85], [-10.34, -3.65, 17.58], [-6.9, -9.36, 17.79], [-8.61, -5.51, 18.34], [-8.64, -1.27, 18.62], [-8.59, -7.92, 19.35], [-10.33, -2.82, 20.05], [-10.31, -9.96, 20.49], [-6.88, -6.68, 21.09], [-8.69, -1.75, 21.79], [-8.57, -8.46, 22.15], [-10.24, -0.14, 23.31], [-3.44, -9.21, 7.41], [-5.16, -0.87, 8.8], [-5.16, -8.3, 9.29], [-6.89, -2.6, 10.04], [-3.44, -0.01, 10.83], [-3.44, -7.18, 11.09], [-5.16, -1.93, 12.0], [-5.16, -8.57, 12.6], [-5.17, -4.4, 12.81], [-6.89, -0.52, 13.54], [-6.89, -6.22, 13.64], [-6.89, -3.02, 14.35], [-5.17, -7.74, 15.02], [-5.17, -4.95, 15.6], [-5.17, -2.16, 16.18], [-6.89, -6.89, 16.85], [-6.88, -3.65, 17.56], [-3.45, -9.31, 17.83], [-5.17, -5.51, 18.37], [-5.16, -1.37, 18.64], [-5.27, -7.92, 19.32], [-6.93, -2.87, 20.08], [-3.46, -0.09, 20.51], [-3.48, -6.95, 21.25], [-5.24, -1.87, 21.79], [-5.4, -8.56, 22.23], [-6.84, -0.37, 23.25], [-10.33, -9.21, 7.41], [-1.72, -0.87, 8.8], [-12.05, -8.3, 9.29], [-3.44, -2.6, 10.04], [-10.33, -0.01, 10.83], [-10.33, -7.18, 11.09], [-1.72, -1.93, 12.0], [-12.05, -8.57, 12.6], [-1.72, -4.4, 12.81], [-3.44, -0.52, 13.54], [-3.44, -6.22, 13.64], [-3.44, -3.02, 14.35], [-12.06, -7.74, 15.02], [-12.06, -4.95, 15.6], [-1.72, -2.16, 16.18], [-3.44, -6.89, 16.85], [-3.45, -3.66, 17.58], [-10.31, -9.35, 17.79], [-12.06, -5.51, 18.37], [-1.71, -1.3, 18.63], [-11.96, -7.92, 19.33], [-3.4, -2.87, 20.15], [-3.46, -9.8, 20.54], [-10.29, -6.66, 21.09], [-1.57, -1.78, 21.85], [-11.84, -8.49, 22.16], [-3.53, -0.54, 23.28], [-4.18, -0.19, 35.56], [-5.19, -8.3, 33.99], [-8.54, -7.07, 34.08], [-12.01, -7.68, 34.07], [-6.87, -0.25, 34.09], [-9.5, -0.28, 32.59], [-4.28, -0.25, 32.52], [-10.38, -8.33, 30.99], [-6.89, -2.15, 31.03], [-10.35, -2.75, 30.97], [-1.73, -0.28, 30.97], [-4.33, -0.28, 29.41], [-9.49, -0.28, 29.41], [-8.77, -3.36, 27.8], [-1.73, -2.11, 27.92], [-12.11, -7.69, 27.89], [-6.92, -0.31, 27.9], [-12.86, -10.21, 26.35], [-4.39, -0.29, 26.39], [-10.33, -8.09, 25.11], [-6.88, -2.5, 25.02], [-11.44, -5.06, 22.88], [-1.74, -0.24, 25.17], [-10.3, -2.72, 24.5], [-11.06, -5.14, 35.56], [-8.63, -3.35, 33.99], [-1.66, -2.12, 34.08], [-5.13, -2.72, 34.07], [-3.43, -5.2, 34.09], [-6.05, -5.23, 32.59], [-11.17, -5.2, 32.52], [-3.49, -3.37, 30.99], [-3.45, -7.11, 31.03], [-6.91, -7.7, 30.97], [-8.62, -5.23, 30.97], [-11.22, -5.23, 29.41], [-6.05, -5.23, 29.41], [-5.2, -8.34, 27.94], [-8.54, -7.1, 27.84], [-5.17, -2.79, 27.9], [-3.46, -5.23, 27.83], [-5.96, -5.36, 26.27], [-11.3, -5.1, 26.21], [-3.47, -3.19, 24.61], [-3.45, -7.16, 24.51], [-6.9, -7.69, 24.72], [-8.63, -5.26, 24.6], [-5.86, -4.97, 22.87]], "largest_force_eV_per_A": 0.068}, "notes_on_the_results": {"warnings": ["The joined cell has rearranged, moving an atom of Mg in NdMg₂ by 3.2 Å, and another search could end elsewhere."]}, "run_times": ["structure search with the learned potential PET-MAD and D3 (129 atoms): 397 s on 16 vCPUs (AMD EPYC).", "r²SCAN+rVV10 relaxation of a slab in our DFT code, 7 runs (48 to 129 atoms): 49 to 1,751 s each on 16 vCPUs (AMD EPYC, Intel Xeon).", "r²SCAN+rVV10 single point of a slab in our DFT code, 7 runs (48 to 129 atoms): 56 to 547 s each on 16 vCPUs (AMD EPYC, Intel Xeon)."]}